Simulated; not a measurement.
{"formula": "Zn2In2S5", "space_group": "R3m", "property": "one free layer's structure and bands, and the energy to peel it off the crystal", "method": {"name": "r²SCAN+rVV10", "program": "dft", "known_error": "In our tests its exfoliation energies lay within the wide scatter of measurements for three crystals and 35% under the one measurement for a fourth, and of gapless layers only graphene has been compared, whose work function it put 0.3 eV too low."}, "notes": ["The layer is polar, so its work functions are for its lower face and then its upper one, by the heights in its structure.", "The layer's values leave out spin–orbit coupling.", "The layer was relaxed with about 14 Å of vacuum between its images, keeping its symmetry, and wasn't tested for distortions or unstable vibrations. Its cell is converged to about 0.3% by its stress, with any steps made between relaxations in fixed cells.", "The space group and the ground state are the bulk crystal's, as are the sizes of the errors in the later notes, though their warnings about the method hold for the layer too."], "caution": "Some of these results are doubtful; see the notes after them.", "structure": {"free_layer": {"layer_group_in_its_standard_setting": "p3m1", "cell": {"a": 3.851, "b": 3.851, "gamma": 120.0}, "columns": ["element", "x", "y", "height_Å"], "atoms": [["Zn", 0.3333, 0.6667, -5.795], ["Zn", 0.0, 0.0, 1.805], ["In", 0.6667, 0.3333, -1.933], ["In", 0.3333, 0.6667, 5.181], ["S", 0.6667, 0.3333, -6.308], ["S", 0.3333, 0.6667, -3.196], ["S", 0.0, 0.0, -0.392], ["S", 0.3333, 0.6667, 2.722], ["S", 0.0, 0.0, 6.308]], "relaxed_in": "r²SCAN+rVV10"}, "bulk_crystal": {"cell": {"a": 3.864, "c": 45.492}, "sites": [["Zn", "3a", 0, 0, 0], ["Zn", "3a", 0, 0, 0.1691], ["In", "3a", 0, 0, 0.407], ["In", "3a", 0, 0, 0.585], ["S", "3a", 0, 0, 0.0961], ["S", "3a", 0, 0, 0.2233], ["S", "3a", 0, 0, 0.3522], ["S", "3a", 0, 0, 0.4887], ["S", "3a", 0, 0, 0.951]], "relaxed_in": "r²SCAN+rVV10", "starting_structure": "a calculated one from the Materials Project"}}, "values": {"exfoliation_energy_meV_per_Å2": 53.0, "exfoliation_energy_meV_per_atom": 76, "exfoliation_energy_from_a_better_stacking_meV_per_Å2": 55.3, "layer_band_gap_eV": 0.0, "layer_states_at_fermi_level_per_eV_per_atom": 0.13, "layer_band_overlap_eV": 0.26, "layer_work_function_eV": [7.24, 3.56], "layer_step_in_vacuum_level_eV": 3.68, "layer_magnetic_order": "none", "layer_thickness_between_outermost_nuclei_Å": 12.62, "layer_strain_when_freed_percent": -0.4, "layer_spacing_in_the_crystal_Å": 15.16, "shortest_contact_between_layers_Å": 3.32}, "ground_state": {"method": "r²SCAN+rVV10", "program": "dft", "energy_above_hull_meV_per_atom": 86, "magnetic_order": "none"}, "notes_on_the_results": {"notes": ["By an estimate from runs of rigid layers, the crystal would gain 2.4 meV/Å² by sliding its layers to another stacking.", "The layer's bands overlap only slightly, and the method makes gaps too narrow, so the real layer may have one.", "The shortest contact between the crystal's layers is Zn–S, which may be partly a chemical bond, unlike those in the van der Waals crystals of our tests.", "The remaining notes are on the crystal's structure and ground state.", "In r²SCAN+rVV10, a gap as narrow as this crystal's is often half the real one, or less."]}, "run_times": {"this_property": ["r²SCAN+rVV10 single point, 5 runs (9 atoms): from 5 s (192 k-points) to 17 s (64 k-points, spin-polarised, cell with vacuum) on 16 vCPUs, summing to 56 s.", "r²SCAN+rVV10 single point (9 atoms, 64 k-points, cell with vacuum): 41 s on 4 vCPUs (Intel Xeon).", "r²SCAN+rVV10 single point, 2 runs (9 atoms): 3 s (192 k-points) and 4 s (64 k-points, spin-polarised, cell with vacuum) on one H100 GPU.", "r²SCAN+rVV10 relaxation in a fixed cell (9 atoms, 64 k-points, cell with vacuum, 7 steps): 42 s on 16 vCPUs (AMD EPYC).", "r²SCAN+rVV10 relaxation in a fixed cell, 2 runs (9 atoms, 64 k-points, cell with vacuum): 6 s (4 steps) and 8 s (6 steps) on one H100 GPU.", "r²SCAN+rVV10 single point with band energies, 3 runs (9 atoms, 225 k-points, cell with vacuum): from 25 s (bands at 51 k-points) to 67 s (bands at 274 k-points) on 16 vCPUs (Intel Xeon), summing to 2.1 min.", "Together these used 63 vCPU-minutes and 21 s of an H100."]}}